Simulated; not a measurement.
{"formula": "La3NbO4Se2F2", "space_group": "Pnma", "property": "elastic stiffness", "method": {"name": "r²SCAN, from the stresses under strains of about 1% with the atoms relaxed, at 0 K", "program": "dft", "known_error": "In our tests of r²SCAN on semiconductors and insulators without moments, the bulk modulus was typically 6% from the measured one (167 crystals), and the shear modulus 4%, mostly too high (57)."}, "notes": ["The constants are the independent ones, in Voigt's notation, with x along a and y in the plane of a and b.", "The first three moduli are a polycrystal's, as Hill's means of Reuss's and Voigt's bounds, and they give the sound speeds and the Debye temperature. The hydrostatic bulk modulus is a single crystal's, in the limit of zero pressure. The minimum conductivity is Cahill's estimate of what vibrations alone would carry in the same solid fully disordered, at high temperature, and isn't the crystal's.", "An elastically stable crystal can still have unstable vibrations.", "The remaining notes are on the crystal's structure and ground state.", "The gap in r²SCAN is typically 20 to 30% too narrow, by our tests."], "values": {"bulk_modulus_GPa": 103, "shear_modulus_GPa": 50.8, "young_modulus_GPa": 131, "poisson_ratio": 0.29, "elastically_stable": true, "elastic_constants_GPa": {"C11": 172, "C12": 72.3, "C13": 62.3, "C22": 218, "C23": 70.0, "C33": 142, "C44": 57.9, "C55": 34.7, "C66": 58.8}, "density_g_per_cm3": 6.18, "hydrostatic_bulk_modulus_GPa": 101, "bulk_modulus_bounds_GPa": [101, 105], "shear_modulus_bounds_GPa": [49.4, 52.1], "universal_anisotropy_index": 0.31, "bulk_over_shear_modulus": 2.02, "young_moduli_along_x_y_z_GPa": [135, 171, 110], "linear_compressibilities_along_x_y_z_per_TPa": [3.31, 2.02, 4.58], "longitudinal_sound_speed_km_per_s": 5.25, "transverse_sound_speed_km_per_s": 2.87, "mean_sound_speed_km_per_s": 3.2, "debye_temperature_K": 368, "minimum_lattice_thermal_conductivity_W_per_m_K": 0.92}, "structure": {"cell": {"a": 11.357, "b": 4.006, "c": 18.173}, "sites": [["La", "4c", 0.004, 0.25, 0.1067], ["La", "4c", 0.0656, 0.25, 0.6987], ["La", "4c", 0.2938, 0.25, 0.9679], ["Nb", "4c", 0.1938, 0.25, 0.3046], ["O", "4c", 0.0547, 0.25, 0.2458], ["O", "4c", 0.282, 0.25, 0.3999], ["O", "4c", 0.3153, 0.25, 0.2398], ["O", "4c", 0.3277, 0.25, 0.8203], ["Se", "4c", 0.007, 0.25, 0.42], ["Se", "4c", 0.2851, 0.25, 0.5915], ["F", "4c", 0.0618, 0.25, 0.8314], ["F", "4c", 0.0692, 0.25, 0.9732]], "relaxed_in": "r²SCAN", "starting_structure": "a calculated one from the Materials Project"}, "ground_state": {"method": "r²SCAN", "program": "dft", "energy_above_hull_meV_per_atom": 0, "magnetic_order": "none"}, "run_times": {"this_property": ["r²SCAN relaxation in a fixed cell for the elastic constants, 7 runs (48 atoms, 24 k-points): from 29 s (4 steps) to 97 s (9 steps) on 16 vCPUs, summing to 7.0 min."]}}